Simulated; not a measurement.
{"formula": "CuFeCrO4", "space_group": "P4_122", "property": "magnetic ordering temperature, exchange couplings and magnons", "method": {"name": "r²SCAN linear response, with a classical Monte Carlo", "program": "The DFT code and UppASD 6.0.2"}, "notes": ["The spins are turned slightly, with all the electrons free to relax, and the energy is mapped on E = −Σ J e·e over pairs of unit vectors, so a positive J favours parallel spins.", "In a ferrimagnet the Curie–Weiss temperature describes only the susceptibility far above the transition, and says little about the transition itself.", "The response leaves out the U with which the crystal was relaxed.", "The Curie–Weiss temperature is much rougher than an ordering temperature, and can have the wrong sign where couplings compete.", "A coupling's neighbours are the number of such pairs that an atom of its first site has, on average.", "The remaining notes are on the crystal's structure and ground state.", "In our tests on ten oxides and oxychlorides of divalent Cu, the gap in r²SCAN with a U missed measured ones by 0.4 eV on average, and was from 1.0 too narrow to 0.4 too wide.", "r²SCAN+U can choose the wrong magnetic order, or give one to a crystal that really has none.", "Where Cu is beyond divalent, the gap and the moments can be false: r²SCAN with a U gave both to LaCuO₃, whose films are paramagnetic metals (Wang et al., arXiv:2504.07369, 2025)."], "values": {"curie_temperature_K": 326, "mean_field_temperature_K": 495, "curie_weiss_temperature_K": -492, "model_keeps_the_order": true, "magnon_bandwidth_meV": 142, "spin_wave_stiffness_meV_Å2": 842, "exchange_stiffness_pJ_per_m": 4.6, "mean_spins_with_what_they_induce_μB": {"Cu": 0.85, "Fe": 4.62, "Cr": 2.77}, "chief_couplings": [{"pair": "Cu–Cr", "distance_Å": 2.9, "neighbours": 2, "spins": "parallel", "J_meV": 2.5}, {"pair": "Cu–Cr", "distance_Å": 2.98, "neighbours": 2, "spins": "parallel", "J_meV": -4.8}, {"pair": "Cu–Cu", "distance_Å": 2.95, "neighbours": 2, "spins": "parallel", "J_meV": 1.2}, {"pair": "Cu–Cu", "distance_Å": 5.81, "neighbours": 2, "spins": "parallel", "J_meV": -2.9}, {"pair": "Cu–Cu", "distance_Å": 5.81, "neighbours": 2, "spins": "parallel", "J_meV": 0.1}, {"pair": "Cr–Cr", "distance_Å": 3.0, "neighbours": 2, "spins": "parallel", "J_meV": -2.0}, {"pair": "Fe–Cr", "distance_Å": 3.41, "neighbours": 2, "spins": "opposed", "J_meV": -32.1}, {"pair": "Fe–Cr", "distance_Å": 3.42, "neighbours": 2, "spins": "opposed", "J_meV": -17.7}, {"pair": "Fe–Cr", "distance_Å": 3.54, "neighbours": 2, "spins": "opposed", "J_meV": -11.3}, {"pair": "Cu–Fe", "distance_Å": 3.42, "neighbours": 2, "spins": "opposed", "J_meV": -21.1}, {"pair": "Cu–Fe", "distance_Å": 3.44, "neighbours": 2, "spins": "opposed", "J_meV": -15.0}, {"pair": "Cu–Fe", "distance_Å": 3.55, "neighbours": 2, "spins": "opposed", "J_meV": 6.3}]}, "structure": {"cell": {"a": 5.807, "c": 8.614}, "sites": [["Cu", "4a", 0, 0.2459, 0], ["Fe", "4c", 0.2521, 0.2521, 0.375], ["Cr", "4b", 0.5, 0.2462, 0], ["O", "8d", 0.0202, 0.2551, 0.7396], ["O", "8d", 0.2551, 0.4854, 0.9857]], "relaxed_in": "r²SCAN+U (U = 3 eV on Cu, 2.5 eV on Fe and 1 eV on Cr)", "starting_structure": "a calculated one from the Open Quantum Materials Database"}, "ground_state": {"method": "r²SCAN+U", "program": "dft", "energy_above_hull_meV_per_atom": 25, "magnetic_order": "ferrimagnetic"}, "notes_on_the_results": {"notes": ["In this calculation it is an insulator.", "All of one atom's couplings add up to: Cu +50.6, Fe +172, Cr +115 meV. In such a sum each counts as positive where it favours this order. The model fades them out between 7 and 14 Å, and each sum is of the faded ones, though the chief couplings are given whole. In the model, parallel spins lie 120 meV per spin above this order, with the structure held.", "In the model this order is stable against every small turn, so no spiral, canting or other order lies lower.", "The magnons are from linear spin-wave theory without anisotropy. Their stiffness is the geometric mean of three principal values that run from 290 to 1400 meV Å².", "The response is on a k-mesh of 108 points, with a smearing of 0.05 eV.", "With the same couplings, quantum spins that all had one S would have mean-field and Curie–Weiss temperatures (S + 1)/S times as large as these classical ones. But the model's moments differ in size, and if the real spins do too, no such factor holds.", "For Cr, Mn, Fe and Ni, r²SCAN's couplings are usually too strong (judging by Alaei et al., arXiv:2504.15764). Classical spins order too low, which partly hides that in the temperature.", "On Cu, r²SCAN's magnons are probably too high, as Sr₂CuO₂Cl₂'s are by nearly half."]}, "run_times": {"this_property": ["r²SCAN single point (28 atoms, 64 k-points, spin-polarised, light settings): 2.1 min on 4 vCPUs (Intel Xeon).", "r²SCAN single point with exchange couplings (28 atoms, 108 k-points, spin-polarised): 11 min on 16 vCPUs (Intel Xeon).", "UppASD, classical Heisenberg Monte Carlo temperature scan with the model's ground state and spin waves (12 spins and 2,884 couplings per cell, supercells of some thousands of spins): 5.5 min on 2 vCPUs (AMD EPYC).", "Together these used 3.3 vCPU-hours."]}}